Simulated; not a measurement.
{"title": "First ligand exchange, on hydroxylated monoclinic ZrO₂(-111), with 4.5 bridging OH per nm²: Ta(NMe₂)₅ binds at O–H and loses NMe₂ as HNMe₂", "sort": "first ligand exchange", "process": "Steps of this sort occur in a precursor's half-cycle of atomic layer deposition. These molecules and this surface are one of many combinations that were calculated for comparison, and need not be a working process.", "equation": "O–H* + Ta(NMe₂)₅ → O–Ta(NMe₂)₄* + HNMe₂", "notation": "A star marks what is bound to the surface. NMe₂ is dimethylamido.", "surface": "hydroxylated monoclinic ZrO₂(-111), with 4.5 bridging OH per nm²", "molecules": ["Ta(NMe₂)₅, pentakis(dimethylamido)tantalum (PDMAT)", "HNMe₂, dimethylamine"], "series": [{"series": "on several surfaces: Ta(NMe₂)₅ binds at X–H and loses NMe₂ as HNMe₂", "what_changes": "the surface", "here": "hydroxylated monoclinic ZrO₂(-111), with 4.5 bridging OH per nm²"}], "method": {"slab": "The slab was cut from the bulk crystal, with 3 trilayers, of which the lowest is held. Water was split on it, at places that were sought with the learned potential PET-MAD and ranked in r²SCAN+rVV10. Its back has the same ending, which is held too. The cell has r²SCAN+rVV10's own lattice constants. Every OH bridges two Zr, whereas half of those on the like face of HfO₂ are terminal, so the two differ in their sites as well as their cation. For this record DFT relaxed all but the 45 held atoms of the slab's 126 (Zr₃₆H₁₂O₇₈), in a periodic cell of 11.97 by 12.18 Å at 114° (1.33 nm²) that is 30 Å high. Any DFT that went into making the slab beforehand, as for its lattice constants, was done in our DFT code, another plane-wave PAW code.", "dft": "Plane-wave PAW DFT in VASP 6.6.1, with a cutoff of 500 eV, the Γ point alone, Gaussian smearing of 0.01 eV and a dipole correction. Each gas is one molecule in a box, at the same cutoff. The PAW datasets are VASP's C_GW_new, H_GW, N_GW_new, O_GW_new, Ta_sv_GW and Zr_sv_GW, whose projectors are applied in real space on slabs. Structures were converged on r²SCAN+rVV10's own forces, to 0.03 eV/Å unless a doubt says otherwise, by our optimiser, in which a learned potential only chooses the next point. Each energy is then a single point from a fresh start, with its total moment held at a whole number. Where a closed shell on a slab had orbitals that polarise easily, or a narrow gap, a start with opposed moments was tried too, and a triplet if that won, if the gap was narrow or, in r²SCAN+rVV10, if one atom had filled and empty levels close together. A molecule with a small gap was tried at other total moments. Other methods began from r²SCAN+rVV10's moments, and on a slab kept an open shell's total. The lowest state is given, and that search can miss a lower one. The values in HSE06-D3(BJ), rev-vdW-DF2 and RPBE are such single points on r²SCAN+rVV10's structures, and not those methods' own minima or saddles. RPBE has no dispersion term, so can put a state that dispersion binds, as it does a large adsorbed molecule, far too high. Short launches in RPBE start each run, seed its spins, and print the charges of r²SCAN+rVV10's orbitals, which they then hold still. Their energies and forces, of which VASP can warn, aren't used.", "search": "Paths were searched with the potential PET-MAD (PET-MAD-S 1.6, learned from r²SCAN without spin), with D3(BJ) added. From 22 choices of reacting atoms it relaxed 288 poses with the bonds half made, tried to climb from 33 of them to saddles, and drove the bonds from 20 other starts, and found 41 paths, repeats included. The choices were of these sorts: at an OH bonded to two Zr, with that group's own hydrogen; at an O atom bonded to three Zr, with the proton of a neighbour, an OH bonded to two Zr; at an OH bonded to two Zr, with that group's own hydrogen, from a start that also touches an O atom bonded to three Zr. A second learned potential made 190 further searches for saddles and relaxed 200 poses of the adsorbed gas. 4 of the lowest paths were then tried in DFT. The record gives one that runs downhill from the gas if there is one, and otherwise the lowest, preferring those without side reactions. Each saddle has a negative curvature in DFT, and was followed down on both sides. A lower path, or another reaction altogether, may exist. Any barrier between the gas and the path's start wasn't searched for in DFT.", "zero_point_terms": "They are harmonic, from the vibrations of 18 atoms at and around the reacting bonds, with all the others held. Each is for r²SCAN+rVV10's own states, and needn't suit a method whose value is between others. None is given for a value whose free molecule isn't wholly among those atoms. DFT's are from central differences of 0.03 Å, which soften the turning of an X–H, so that a free H₂'s or HF's reads up to about 200i cm⁻¹. "}, "known_errors": ["This sort of step missed our check against measurements. Against 4 measured apparent activation energies, of silanes with silica's OH and of water with Al–CH₃, with zero-point terms added, r²SCAN+rVV10 was off by 0.27 eV on average (31% of their mean size), and too low in 2. On the same structures the error was 0.26 eV (30%) in HSE06-D3(BJ), 0.28 eV (33%) in rev-vdW-DF2, 0.48 eV (56%) in RPBE. Of 5 differences over 0.3 eV between those cases, r²SCAN+rVV10 had the right sign in 3, and was off by 0.45 eV (55%) on average. One reference was measured in supercritical CO₂, and one is our slope through two measured rates. No barrier of a metal precursor, or on a nitride, was checked. As a rough test of energies, one molecule's ligand exchanges in r²SCAN+rVV10 released this share of a whole cycle's measured heat, which includes the film's condensation: 72% for Al₂O₃. These checks, and any counts of repeated searches, are from calculations in our DFT code, another code. On our DFT code's structures for 81 cases, VASP's barriers and energies differed from that code's by a mean 0.016 eV in r²SCAN+rVV10 (1.4% of their mean size), by 0.009 eV or less in HSE06-D3(BJ) and RPBE (under 1%), and by 0.031 eV in rev-vdW-DF2 (3%). In the 38 quickest of 64 cases that were repeated whole, r²SCAN+rVV10's values differed by a median 0.013 eV (1%). But three of those searches ended with another path or site, and had values up to fourfold, or 1.5 eV, apart.", "In 97 random steps of this kind, searched with one potential, a second search with twice the tries found a path more than 0.1 eV lower, or one with no barrier, in 16, where barriers averaged 0.9 eV. Three slower ones hadn't ended, and neither search can find a mechanism that wasn't among its routes.", "In our DFT code, a finer k-mesh moved barriers and reaction energies by under 0.01 eV on average (under 1%), and by 0.17 eV at most.", "Energies are electronic ones, extrapolated to no smearing, with no zero-point, thermal or entropy terms and no spin–orbit coupling. They hold for this slab and coverage, and the slab's size wasn't varied for this case."], "doubts": ["Some of these results are doubtful; see the notes after them."], "reacting_bonds": {"site_and_mechanism": "at an OH bonded to two Zr, with that group's own hydrogen", "bonds_to_form": ["H126–N138", "Ta127–O118"], "bonds_to_break": ["O118–H126"], "bonds_free_to_break_or_stay": ["Ta127–N138"]}, "outcome": "One saddle was found on the path. The path's largest rise is from the path's end to the products apart.", "values": [{"quantity": "barrier", "definition": "The energy of the saddle less that of the adsorbed complex. The path itself starts 0.18 eV above the latter, and no barrier between those two was calculated.", "eV": {"r²SCAN+rVV10": 0.19, "HSE06-D3(BJ)": 0.23, "rev-vdW-DF2": 0.23, "RPBE": 0.56}, "agreement": "The slab's 3 methods with dispersion span 0.04 eV, or 21% of r²SCAN+rVV10's value.", "zero_point_term_to_add_eV": {"r²SCAN+rVV10": -0.05}}, {"quantity": "saddle's energy from the gas", "definition": "The energy of the saddle less that of the reactants apart. It's negative where the saddle lies below the gas's level.", "eV": {"r²SCAN+rVV10": -1.33, "HSE06-D3(BJ)": -1.55, "rev-vdW-DF2": -0.99, "RPBE": 1.38}, "agreement": "The slab's 3 methods with dispersion agree on the sign, and span 0.56 eV, or 42% of r²SCAN+rVV10's value. RPBE, without dispersion, has the opposite sign to r²SCAN+rVV10."}, {"quantity": "reverse barrier", "definition": "The energy of the saddle less that of the path's end.", "eV": {"r²SCAN+rVV10": 1.08, "HSE06-D3(BJ)": 1.09, "rev-vdW-DF2": 1.06, "RPBE": 1.03}, "agreement": "The slab's 3 methods with dispersion span 0.03 eV, or 3% of r²SCAN+rVV10's value.", "zero_point_term_to_add_eV": {"r²SCAN+rVV10": -0.13}}, {"quantity": "largest rise", "definition": "Each method's own largest rise from one state to a later one, between the reactants and the products, among the states that it calculated. In r²SCAN+rVV10 it's from the path's end to the products apart.", "eV": {"r²SCAN+rVV10": 0.9, "HSE06-D3(BJ)": 0.77, "rev-vdW-DF2": 0.76, "RPBE": 1.38}, "agreement": "The slab's 3 methods with dispersion span 0.14 eV, or 16% of r²SCAN+rVV10's value.", "zero_point_term_to_add_eV": {"r²SCAN+rVV10": -0.08}}, {"quantity": "adsorption energy", "definition": "The energy of the adsorbed complex less that of the reactants apart. It's negative where the gas binds. The value includes a change of the surface's own, in which Zr98–O118 parted. Only places near the reacting sites were searched.", "eV": {"r²SCAN+rVV10": -1.51, "HSE06-D3(BJ)": -1.78, "rev-vdW-DF2": -1.22, "RPBE": 0.82}, "agreement": "The slab's 3 methods with dispersion agree on the sign, and span 0.56 eV, or 37% of r²SCAN+rVV10's value. RPBE, without dispersion, has the opposite sign to r²SCAN+rVV10."}, {"quantity": "reaction energy", "definition": "The energy of the products apart less that of the reactants apart. It's negative where the step releases energy. The surface after was relaxed from this path's end, and may not be in its lowest form.", "eV": {"r²SCAN+rVV10": -1.51, "HSE06-D3(BJ)": -1.86, "rev-vdW-DF2": -1.29, "RPBE": -0.09}, "agreement": "The slab's 3 methods with dispersion agree on the sign, and span 0.57 eV, or 38% of r²SCAN+rVV10's value. RPBE, without dispersion, has the same sign as r²SCAN+rVV10."}, {"quantity": "reaction energy to the lowest product found", "definition": "The same equation's energy, to the lowest product of a separate search over sites and conformers, which a learned potential proposed and DFT relaxed. No path to that product was calculated. This case's series take this value. Its route or site, before it relaxed: at an OH bonded to two Zr, with that group's own hydrogen, from a start that also touches an O atom bonded to three Zr. In it O107 is bonded to Zr100, Ta127, Zr97 and Zr103; O119 is bonded to Ta127 and Zr97; Ta127 is bonded to O119, N156, N165, N138, N147 and O107. It's the lower of the two in r²SCAN+rVV10, but in RPBE the product of the plain reaction energy lies lower.", "eV": {"r²SCAN+rVV10": -2.18, "HSE06-D3(BJ)": -2.5, "rev-vdW-DF2": -1.8, "RPBE": 0.15}, "agreement": "The slab's 3 methods with dispersion agree on the sign, and span 0.70 eV, or 32% of r²SCAN+rVV10's value. RPBE, without dispersion, has the opposite sign to r²SCAN+rVV10."}, {"quantity": "reaction energy before anything leaves", "definition": "The energy of the path's end less that of the reactants apart.", "eV": {"r²SCAN+rVV10": -2.41, "HSE06-D3(BJ)": -2.64, "rev-vdW-DF2": -2.04, "RPBE": 0.35}, "agreement": "The slab's 3 methods with dispersion agree on the sign, and span 0.60 eV, or 25% of r²SCAN+rVV10's value. RPBE, without dispersion, has the opposite sign to r²SCAN+rVV10."}, {"quantity": "desorption energy of what leaves", "definition": "The energy of the products apart less that of the path's end. It includes the surface's relaxation afterwards, and no barrier to it was searched for.", "eV": {"r²SCAN+rVV10": 0.9, "HSE06-D3(BJ)": 0.77, "rev-vdW-DF2": 0.76, "RPBE": -0.44}, "agreement": "The slab's 3 methods with dispersion agree on the sign, and span 0.14 eV, or 16% of r²SCAN+rVV10's value. RPBE, without dispersion, has the opposite sign to r²SCAN+rVV10.", "zero_point_term_to_add_eV": {"r²SCAN+rVV10": -0.08}}], "rate_constants": {"about": "log₁₀ of rates in s⁻¹ over one saddle at one site, by harmonic transition-state theory. Each takes its method's energies, and r²SCAN+rVV10's quantum vibrations of the atoms that the zero-point terms cover, with those under 50 cm⁻¹ raised to that. The spread is that of the methods with dispersion. It isn't the whole error, since tunnelling, other paths, anharmonic motion and the other atoms' entropy are left out. None is given where a barrier is too low for the theory, or from a molecule that the method binds by under 3kT. They haven't been checked against measurements, and aren't rates of growth or etching.", "tables": [{"of": "From the adsorbed complex over the saddle. The molecule can desorb instead, so this doesn't rank gases by how readily they react. Another stretch of the step rises by more than this barrier, so the whole step can be slower.", "rates": [{"celsius": 100, "log10_per_second": {"r²SCAN+rVV10": 10.6, "HSE06-D3(BJ)": 10.0, "rev-vdW-DF2": 10.0, "RPBE": null}, "spread_in_decades": 0.6}, {"celsius": 200, "log10_per_second": {"r²SCAN+rVV10": 11.0, "HSE06-D3(BJ)": 10.5, "rev-vdW-DF2": 10.5, "RPBE": null}, "spread_in_decades": 0.5}, {"celsius": 300, "log10_per_second": {"r²SCAN+rVV10": 11.3, "HSE06-D3(BJ)": 10.9, "rev-vdW-DF2": 10.9, "RPBE": null}, "spread_in_decades": 0.4}, {"celsius": 400, "log10_per_second": {"r²SCAN+rVV10": 11.5, "HSE06-D3(BJ)": 11.1, "rev-vdW-DF2": 11.1, "RPBE": null}, "spread_in_decades": 0.4}]}, {"of": "Backwards from the path's end over the saddle. The molecule can desorb instead, so this doesn't rank gases by how readily they react.", "rates": [{"celsius": 100, "log10_per_second": {"r²SCAN+rVV10": -0.6, "HSE06-D3(BJ)": -0.6, "rev-vdW-DF2": -0.2, "RPBE": null}, "spread_in_decades": 0.4}, {"celsius": 200, "log10_per_second": {"r²SCAN+rVV10": 2.2, "HSE06-D3(BJ)": 2.1, "rev-vdW-DF2": 2.5, "RPBE": null}, "spread_in_decades": 0.4}, {"celsius": 300, "log10_per_second": {"r²SCAN+rVV10": 4.0, "HSE06-D3(BJ)": 3.9, "rev-vdW-DF2": 4.2, "RPBE": null}, "spread_in_decades": 0.3}, {"celsius": 400, "log10_per_second": {"r²SCAN+rVV10": 5.2, "HSE06-D3(BJ)": 5.2, "rev-vdW-DF2": 5.4, "RPBE": null}, "spread_in_decades": 0.2}]}]}, "notes": ["HSE06-D3(BJ)'s exact exchange is on VASP's coarser grid (PRECFOCK = Fast). "], "states": {"about": "All of these are r²SCAN+rVV10's, unless a key names another method. An atom's number is its place in the cell, and a bonded neighbour is any atom within about 1.3 times the sum of the covalent radii, which at a saddle can be a mere contact. Energies count from the surface before the step, with any arriving gas far away. An imaginary wavenumber is from DFT's curvature along a direction that the optimiser's model gave, so its size is roughly a lower limit. Stiff vibrations are the harmonic ones above 1300 cm⁻¹, of the atoms around the reacting bonds alone. A slab's gap and edges are those of the whole thin slab at its k-points, surface states and underside included, so they aren't the material's own. Where a molecule has no bound empty level, its LUMO is a state of its box. The dipole is the whole cell's, and is positive where its positive end is on top. Bader's charges are from VASP's smooth valence density, in basins that critic2 found, and in tests lay up to 0.23 e from those of our DFT code (about 6% of Si's, and 10% of H's). ", "in_order": [{"state": "the surface before the step", "is": "a minimum", "lengths_Å": {"O118–H126": 0.97}, "stiff_vibrations_per_cm": [3745], "bonded_neighbours_Å": {"O118": "H126 0.97, Zr98 2.19, Zr105 2.36", "H126": "O118 0.97"}, "bader_charges_e": {"O118": -1.33, "H126": 0.63}, "gap_eV": {"r²SCAN+rVV10": 4.43, "HSE06-D3(BJ)": 5.54}, "band_edges_from_the_vacuum_eV": {"r²SCAN+rVV10": {"highest_filled": -6.53, "lowest_empty": -2.1}, "HSE06-D3(BJ)": {"highest_filled": -7.23, "lowest_empty": -1.69}}, "dipole_e_Å": -0.01}, {"state": "the arriving gas", "is": "a molecule of TaC₁₀H₃₀N₅", "lengths_Å": {"Ta127–N138": 2.04}, "bonded_neighbours_Å": {"Ta127": "N156 1.99, N129 2.03, N165 2.03, N138 2.04, N147 2.04", "N138": "C139 1.44, C137 1.45, Ta127 2.04"}, "bader_charges_e": {"Ta127": 2.56, "N138": -1.27}, "homo_lumo_gap_eV": {"r²SCAN+rVV10": 3.61, "HSE06-D3(BJ)": 4.43}}, {"state": "the adsorbed complex", "is": "a minimum off the path, the lowest that was found with the gas whole, which may lie at another site", "energy_eV": -1.51, "lengths_Å": {"Ta127–N138": 2.1, "Ta127–O118": 2.18, "H145–Zr98": 2.46}, "bonded_neighbours_Å": {"Zr98": "O109 2.08, O88 2.11, O108 2.12, O76 2.14, O94 2.14, O85 2.17", "O118": "H126 0.97, Zr105 2.13, Ta127 2.18", "Ta127": "N156 2.01, N147 2.05, N129 2.06, N138 2.10, N165 2.14, O118 2.18", "N138": "C139 1.42, C137 1.45, Ta127 2.10", "H145": "C139 1.12"}, "bader_charges_e": {"Zr98": 2.63, "O118": -1.33, "Ta127": 2.69, "N138": -1.26, "H145": -0.12, "sum over the atoms from the gas": 0.0}, "gap_eV": {"r²SCAN+rVV10": 2.24, "HSE06-D3(BJ)": 3.13}, "dipole_e_Å": -0.15, "other_bonds_since_the_reactants": "Zr98–O118 parted"}, {"state": "the path's start", "is": "a minimum", "energy_eV": -1.33, "lengths_Å": {"H126–N138": 1.84, "Ta127–O118": 2.23, "O118–H126": 0.99, "Ta127–N138": 2.14}, "other_bonds_since_the_reactants": "Zr105–O118 parted"}, {"state": "the saddle", "is": "a saddle", "energy_eV": -1.33, "lengths_Å": {"H126–N138": 1.59, "Ta127–O118": 2.17, "O118–H126": 1.05, "Ta127–N138": 2.22}, "angles_deg": {"O118–H126–N138": 143, "Ta127–N138–H126": 68, "H126–O118–Ta127": 79, "N138–Ta127–O118": 70}, "bonded_neighbours_Å": {"O118": "H126 1.05, Zr98 2.09, Ta127 2.17", "H126": "O118 1.05, Ta127 2.21", "Ta127": "N156 2.00, N129 2.06, N165 2.06, N147 2.07, N138 2.22, O118 2.17, H126 2.21", "N138": "C139 1.45, C137 1.45, Ta127 2.22"}, "bader_charges_e": {"O118": -1.35, "H126": 0.61, "Ta127": 2.7, "N138": -1.26}, "gap_eV": {"r²SCAN+rVV10": 2.42, "HSE06-D3(BJ)": 3.33}, "dipole_e_Å": 0.14, "other_bonds_since_the_reactants": "Zr105–O118 parted"}, {"state": "the path's end", "is": "a minimum", "energy_eV": -2.41, "lengths_Å": {"H126–N138": 1.02, "Ta127–O118": 1.94, "O118–H126": 2.1, "Ta127–N138": 2.55}, "bonded_neighbours_Å": {"O118": "Ta127 1.94, Zr98 2.01", "H126": "N138 1.02", "Ta127": "O118 1.94, N147 2.05, N156 2.05, N165 2.07, N129 2.07, N138 2.55", "N138": "H126 1.02, C137 1.47, C139 1.47, Ta127 2.55"}, "bader_charges_e": {"O118": -1.24, "H126": 0.45, "Ta127": 2.7, "N138": -1.19}, "gap_eV": {"r²SCAN+rVV10": 2.57, "HSE06-D3(BJ)": 3.49}, "dipole_e_Å": 0.2, "other_bonds_since_the_reactants": "Zr105–O118 parted"}, {"state": "the surface after the step", "is": "a minimum", "lengths_Å": {"Ta127–O118": 1.88}, "bonded_neighbours_Å": {"O118": "Ta127 1.88, Zr98 2.04", "Ta127": "O118 1.88, N156 2.01, N147 2.03, N165 2.06, N129 2.08"}, "bader_charges_e": {"O118": -1.22, "Ta127": 2.65}, "gap_eV": {"r²SCAN+rVV10": 2.68, "HSE06-D3(BJ)": 3.61}, "band_edges_from_the_vacuum_eV": {"r²SCAN+rVV10": {"highest_filled": -4.46, "lowest_empty": -1.79}, "HSE06-D3(BJ)": {"highest_filled": -5.03, "lowest_empty": -1.42}}, "dipole_e_Å": 0.24, "other_bonds_since_the_reactants": "Zr105–O118 parted"}, {"state": "the leaving gas", "is": "a molecule of C₂H₇N", "lengths_Å": {"H126–N138": 1.01}, "bonded_neighbours_Å": {"H126": "N138 1.01", "N138": "H126 1.01, C137 1.45, C139 1.45"}, "bader_charges_e": {"H126": 0.39, "N138": -1.12}, "homo_lumo_gap_eV": {"r²SCAN+rVV10": 5.12, "HSE06-D3(BJ)": 5.59}}]}, "structures": {"about": "Positions in Å of the reacting groups and the atoms that hold them, with the vacuum along +z. The slab is periodic in its plane, so two bonded atoms may be printed a cell apart. The minima and saddles are r²SCAN+rVV10's.", "the path's start": "Zr98 -3.62 9.44 14.37; O118 -3.73 9.51 16.47; H126 -3.17 10.26 16.78; Ta127 -3.91 9.21 18.68; C128 -1.21 7.99 19.66; N129 -2.25 7.99 18.65; C130 -1.91 7.08 17.59; H131 -0.23 8.24 19.22; H132 -1.43 8.72 20.44; H133 -1.11 7.00 20.13; H134 -2.71 7.03 16.85; H135 -1.72 6.06 17.95; H136 -0.97 7.40 17.08; C137 -3.00 12.30 18.68; N138 -2.65 10.92 18.43; C139 -1.24 10.86 18.07; H140 -2.45 12.71 19.54; H141 -4.07 12.40 18.88; H142 -2.75 12.94 17.82; H143 -0.96 9.86 17.73; H144 -0.58 11.13 18.91; H145 -1.01 11.60 17.27; C146 -6.50 7.59 18.01; N147 -5.08 7.50 18.31; C148 -4.81 6.15 18.81; H149 -6.72 8.48 17.41; H150 -7.12 7.66 18.92; H151 -6.86 6.69 17.48; H152 -5.39 5.94 19.72; H153 -3.75 6.04 19.05; H154 -5.08 5.39 18.07; C155 -3.98 8.07 21.52; N156 -3.94 9.24 20.67; C157 -3.89 10.45 21.46; H158 -3.88 7.15 20.94; H159 -4.93 8.02 22.09; H160 -3.17 8.09 22.26; H161 -2.94 10.52 22.01; H162 -4.00 11.33 20.84; H163 -4.70 10.46 22.21; C164 -6.63 10.42 19.60; N165 -5.59 10.41 18.58; C166 -6.02 11.25 17.48; H167 -6.38 9.75 20.42; H168 -6.77 11.44 20.01; H169 -7.60 10.11 19.18; H170 -6.93 10.81 17.01; H171 -6.33 12.25 17.82; H172 -5.24 11.38 16.74", "the saddle": "Zr98 -3.61 9.45 14.39; O118 -3.72 9.61 16.47; H126 -3.19 10.43 16.84; Ta127 -3.89 9.30 18.60; C128 -1.14 8.16 19.61; N129 -2.21 8.10 18.63; C130 -1.89 7.15 17.61; H131 -0.17 8.38 19.13; H132 -1.33 8.93 20.35; H133 -1.02 7.19 20.12; H134 -2.69 7.07 16.88; H135 -1.70 6.14 18.01; H136 -0.95 7.44 17.08; C137 -2.94 12.44 18.52; N138 -2.62 11.07 18.18; C139 -1.19 10.96 17.96; H140 -2.47 12.77 19.46; H141 -4.02 12.57 18.61; H142 -2.58 13.14 17.74; H143 -0.93 9.98 17.55; H144 -0.59 11.09 18.88; H145 -0.83 11.75 17.27; C146 -6.47 7.63 18.08; N147 -5.04 7.58 18.38; C148 -4.73 6.26 18.90; H149 -6.71 8.50 17.45; H150 -7.08 7.72 18.99; H151 -6.80 6.71 17.59; H152 -5.32 6.05 19.81; H153 -3.67 6.18 19.16; H154 -4.97 5.47 18.18; C155 -3.77 8.36 21.51; N156 -3.83 9.48 20.59; C157 -3.82 10.73 21.32; H158 -3.66 7.41 20.98; H159 -4.68 8.31 22.13; H160 -2.92 8.46 22.20; H161 -2.85 10.92 21.79; H162 -4.05 11.57 20.65; H163 -4.58 10.72 22.12; C164 -6.57 10.52 19.59; N165 -5.58 10.48 18.54; C166 -6.07 11.27 17.43; H167 -6.28 9.88 20.43; H168 -6.72 11.54 19.97; H169 -7.55 10.17 19.23; H170 -6.99 10.81 17.01; H171 -6.38 12.28 17.74; H172 -5.31 11.39 16.65", "the path's end": "Zr98 -3.61 9.45 14.46; O118 -3.72 9.55 16.46; H126 -3.00 11.43 17.06; Ta127 -3.90 9.24 18.37; C128 -1.05 8.34 19.52; N129 -2.11 8.22 18.54; C130 -1.73 7.23 17.56; H131 -0.09 8.58 19.04; H132 -1.28 9.13 20.24; H133 -0.90 7.40 20.08; H134 -2.53 7.08 16.83; H135 -1.53 6.24 18.02; H136 -0.80 7.52 17.03; C137 -2.87 12.74 18.58; N138 -2.61 11.42 18.01; C139 -1.17 11.18 17.88; H140 -2.48 12.79 19.60; H141 -3.95 12.92 18.61; H142 -2.39 13.52 17.98; H143 -1.01 10.23 17.36; H144 -0.73 11.08 18.88; H145 -0.67 12.01 17.37; C146 -6.43 7.51 18.13; N147 -4.98 7.50 18.33; C148 -4.60 6.23 18.94; H149 -6.73 8.35 17.50; H150 -6.98 7.60 19.08; H151 -6.77 6.57 17.67; H152 -5.10 6.08 19.91; H153 -3.53 6.18 19.10; H154 -4.90 5.39 18.29; C155 -3.57 8.54 21.33; N156 -3.76 9.61 20.38; C157 -3.89 10.86 21.08; H158 -3.38 7.59 20.84; H159 -4.46 8.42 21.97; H160 -2.72 8.74 22.01; H161 -2.93 11.19 21.52; H162 -4.26 11.65 20.42; H163 -4.60 10.77 21.92; C164 -6.55 10.45 19.51; N165 -5.60 10.42 18.42; C166 -6.10 11.25 17.35; H167 -6.22 9.80 20.33; H168 -6.68 11.47 19.91; H169 -7.54 10.11 19.17; H170 -7.07 10.85 16.97; H171 -6.34 12.27 17.69; H172 -5.37 11.34 16.55"}, "notes_on_the_results": {"doubts": ["This path's product lies 0.7 eV above the lowest that was found in r²SCAN+rVV10, so the rise to it is this path's alone, and the step's may be far lower."]}, "run_times": ["search for the step's paths with the learned potential PET-MAD and D3(BJ) (172 atoms): 17,955 s on 16 vCPUs (AMD EPYC).", "first guesses at the step's saddles with the learned potential PET-MAD and D3(BJ) (172 atoms): 1,053 s on 16 vCPUs (AMD EPYC).", "searches for saddles and their ends with a learned potential, and not DFT, 3 runs (172 atoms): 45 to 463 s each on one shared H100.", "turning groups about their bonds, with no energies: 5 s on 4 vCPUs (AMD EPYC).", "relaxations with a learned potential, and not DFT, 2 runs (162 to 172 atoms): 39 to 58 s each on one shared H100.", "checks of the proposed structures with the learned potential PET-MAD and D3(BJ), 2 runs (172 atoms): 107 to 1,127 s each on 8 vCPUs (AMD EPYC).", "r²SCAN+rVV10 relaxation in VASP, with the learned potential PET-MAD choosing the steps, 10 runs (126 to 172 atoms): 531 to 1,940 s each on 32 vCPUs (AMD EPYC, Intel Xeon).", "r²SCAN+rVV10 single point in VASP, after a rough start in RPBE, 13 runs (126 to 172 atoms): 461 to 2,056 s each on 32 vCPUs (AMD EPYC, Intel Xeon).", "r²SCAN+rVV10 relaxation of a molecule in VASP, with the learned potential PET-MAD choosing the steps, 3 runs (10 to 46 atoms): 151 to 4,478 s each on 8 vCPUs (AMD EPYC).", "r²SCAN+rVV10 single point of a molecule in VASP, after a rough start in RPBE, 3 runs (10 to 46 atoms): 143 to 8,019 s each on 8 vCPUs (AMD EPYC).", "r²SCAN+rVV10 search for saddles and their ends in VASP, with the learned potential PET-MAD choosing the steps (172 atoms): 10,008 s on 32 vCPUs (AMD EPYC).", "search for the lowest product with the learned potential PET-MAD and D3(BJ) (172 atoms): 1,282 s on 16 vCPUs (AMD EPYC).", "relaxations with the learned potential PET-MAD and D3(BJ) (162 atoms): 421 s on 16 vCPUs (AMD EPYC).", "rev-vdW-DF2 single point in VASP, after a rough start in RPBE, 6 runs (126 to 172 atoms): 282 to 1,659 s each on 16 vCPUs (AMD EPYC, Intel Xeon).", "RPBE single point in VASP, after a rough start in RPBE, 6 runs (126 to 172 atoms): 358 to 1,200 s each on 16 vCPUs (AMD EPYC, Intel Xeon).", "HSE06-D3(BJ) single point in VASP, after a rough start in RPBE, 6 runs (126 to 172 atoms): 1,284 to 11,179 s each on 32 vCPUs (AMD EPYC, Intel Xeon).", "rev-vdW-DF2 single point of a molecule in VASP, after a rough start in RPBE, 2 runs (10 to 46 atoms): 44 to 3,005 s each on 8 vCPUs (AMD EPYC).", "RPBE single point of a molecule in VASP, after a rough start in RPBE, 2 runs (10 to 46 atoms): 42 to 2,698 s each on 8 vCPUs (AMD EPYC, Intel Xeon).", "HSE06-D3(BJ) single point of a molecule in VASP, after a rough start in RPBE, 2 runs (10 to 46 atoms): 38 to 326 s each on 8 vCPUs (AMD EPYC).", "r²SCAN+rVV10 force constants by finite differences in VASP, 5 runs (126 to 172 atoms): 3,626 to 23,371 s each on 32 vCPUs (AMD EPYC, Intel Xeon).", "r²SCAN+rVV10 force constants by finite differences in VASP, 2 runs (10 to 46 atoms): 3,027 to 8,923 s each on 8 vCPUs (AMD EPYC)."]}